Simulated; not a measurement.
{"formula": "CaBi2O4", "space_group": "C2/c", "property": "point defect", "of": {"defect": "F on O's site", "site": ["O", "8f", 0.1019, 0.062, 0.2844]}, "method": {"name": "HSE06 supercell at one k-point, with the atoms held where r²SCAN left them after a search in PBEsol, and corrected for its size", "program": "VASP 6.6.1, with our DFT code for the band gap and the permittivities, and pydefect 0.10.1 for the correction", "known_error": "Twenty donors' levels were 0.13 eV from measured ones on average, but the eight deeper than 0.1 eV were 0.3 off and the worst 1.2."}, "notes": ["Only the nearest neighbours are listed, so longer bonds may be left out.", "In such a compound of Bi, HSE06's gap may be too wide as well as too narrow, and the levels' depths err with it.", "The remaining notes are on the crystal's structure and ground state.", "With spin–orbit coupling a gap in r²SCAN is usually too narrow, so it needn't be nearer the real one than the gap without."], "caution": "Some of these results are doubtful; see the notes after them.", "values": {"host_band_gap_eV": 3.67, "stable_charges": [1, -1], "further_charges_may_be_stable": true, "transition_levels": [{"charges": "+1/-1", "above_valence_band_eV": 3.44, "below_conduction_band_eV": 0.23}]}, "structure": {"cell": {"a": 16.814, "b": 11.64, "c": 12.342, "beta": 125.02}, "sites": [["Ca", "8f", 0.0469, 0.1007, 0.4188], ["Ca", "8f", 0.2066, 0.2129, 0.3365], ["Bi", "8f", 0.0624, 0.4065, 0.4395], ["Bi", "8f", 0.0844, 0.26, 0.9888], ["Bi", "8f", 0.1472, 0.0976, 0.7683], ["Bi", "8f", 0.1911, 0.4618, 0.7844], ["O", "8f", 0.004, 0.1069, 0.9242], ["O", "8f", 0.0597, 0.3657, 0.6054], ["O", "8f", 0.0644, 0.2834, 0.1392], ["O", "8f", 0.1019, 0.062, 0.2844], ["O", "8f", 0.1452, 0.2722, 0.4532], ["O", "8f", 0.1873, 0.0826, 0.6356], ["O", "8f", 0.2002, 0.4899, 0.6216], ["O", "8f", 0.2239, 0.1844, 0.1595]], "relaxed_in": "r²SCAN", "starting_structure": "a calculated one from the Materials Project"}, "ground_state": {"method": "r²SCAN", "program": "our DFT code", "energy_above_hull_meV_per_atom": 0, "magnetic_order": "none"}, "notes_on_the_results": {"notes": ["Charges from +1 to −1 were calculated, in a supercell of 56 atoms whose images lie 10.2 Å apart. There, at one mean-value k-point, away from Γ, VASP relaxed eleven defect structures with PBEsol, and then, with r²SCAN, the best at each charge that the defect held. A relaxation stops, often at its first step in the second functional, once it is predicted to gain under 4 meV more in the first or 8 meV in the second, and that gain is counted. One that runs out of steps may have up to 50 meV left. The size correction (after Kumagai and Oba) uses a static permittivity of 8 to 23 by axis. Of three sites it is on the one that is lowest at a charge of +1, by 0.27 and 0.50 eV in PBEsol. Its other charges were started only there, and on another site its levels may differ. Of the eight sites that O has, only three were calculated.", "VASP then ran HSE06 on four of the defect's structures and on the perfect cell, with the atoms held. Those are the states that were stable in r²SCAN or might become so, and the hybrid hasn't tested any other charge. The valence-band top is the perfect cell's highest level, moved by r²SCAN's step from its k-point to the true top, and the gap of 3.7 eV is HSE06's by our DFT code. These values leave out spin–orbit coupling, which narrows the ground state's gap by 0.12 eV.", "As the Fermi level rises through the gap, the defect's charge goes from +1 to −1. (+1/−1) lies 3.44 eV above the valence-band top and 0.23 eV below the conduction-band bottom. It takes more than one electron at once, but there the charge 0 lies 0.08 eV higher, so near that a negative U isn't shown.", "Counting from the valence-band top, the study from r²SCAN's energies, in the same gap, has (+1/−1) at 3.34 eV.", "At a charge of +1, it has 3 Ca at 2.38 to 2.42 Å, 1 Bi at 2.38 Å and 2 O at 2.82 to 2.89 Å, where O had 1 Bi at 2.06 Å, 3 Ca at 2.30 to 2.36 Å and 2 O at 2.89 Å. At a charge of −1, it has 3 Ca at 2.27 to 2.31 Å, where O had 1 Bi at 2.06 Å and 3 Ca at 2.30 to 2.36 Å (of which 1 Bi is now 2.85 Å away), and lies 0.3 Å off the site.", "The remaining notes are on the crystal's structure and ground state.", "Learned potentials relaxed some other structures of this formula and put them higher, and DFT didn't calculate them, so one may still be lower.", "The ground state's band edges weren't searched for again with spin–orbit coupling, so its gap with that may be too wide.", "Without spin–orbit coupling, a wide gap in r²SCAN of an oxide of Bi is typically within about 10% of the measured edge of absorption."]}, "run_times": {"this_property": ["Our DFT code, r²SCAN single point (56 atoms, 12 k-points): 10 s on 16 vCPUs (AMD EPYC).", "Our DFT code, HSE06 single point with band energies (56 atoms, 9 k-points, bands at 1 k-point): 4.9 min on 32 vCPUs (AMD EPYC).", "Our DFT code, r²SCAN single point with band energies (56 atoms, 3×3×3 k-mesh, bands at 4 k-points): 23 s on 16 vCPUs (AMD EPYC).", "Our DFT code, r²SCAN DFPT Γ-point phonons, permittivity and Born charges with their ground state (56 atoms, 12 k-points, further k-points of its own for the field's response): 6.2 min on 16 vCPUs (AMD EPYC).", "pydefect, finite-size charge corrections, 15 runs: 2 to 4 s each on 4 vCPUs, summing to 37 s.", "Its runs, timed or not, include those on the perfect crystal, and the semilocal search for the defect's structures."]}}